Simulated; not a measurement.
{"formula": "LaPt6B2", "space_group": "P6/mmm", "property": "orbital make-up of the electronic states", "method": {"name": "r²SCAN, with Löwdin's projections of the states", "program": "our DFT code", "known_error": "In our tests on 61 crystals, our DFT code and VASP agreed within 0.05 eV on a centre and 1 point on a share nine times in ten, but another choice of orbitals often changes a share by 10 to 60% of itself, and typically moves a centre by 0.1 eV, or by 0.3 for an early metal's d and 0.7 for a metal's p."}, "notes": ["Our DFT code projects the states on free atoms' orbitals, made orthogonal by Löwdin's method, and our own script averages over energy, so counts and shares are approximate.", "A shell's centre is the mean energy of the middle 80% of its filled states, over all its element's atoms, and its marks are the means around their 10% and 90% points. Its count includes its share of the bonds, so a formally empty shell has one too.", "Energies are from the Fermi level, and states are counted down to −12 eV, or −17 for La 5d and B 2p. A shell may have gaps between its marks, so its centre is a mean and needn't be a level. Weight in a distant band can pull a mark far out, and the centre too.", "Densities of states are of both spins, and are converged to about 5%, except beside narrow peaks and in dips. Those at the Fermi level are averaged over about 0.1 eV, so beside a steep edge they take in its tail.", "The rest of the states lies in shells that aren't named, such as most elements' outer s, or in no orbital, as between the atoms. Most metals' empty p shells aren't projected on, so their neighbours' counts and shares take in part of that weight.", "The d shell of La is wide enough to take in part of the neighbours' states, so its weight in the filled states and at the Fermi level can be too high.", "The f shell of La is empty in the free atom, so its count is mixed in from other states, and its weight in the filled states and at the Fermi level depends much on the projection.", "These states are calculated without spin–orbit coupling, which would split Pt 5d."], "structure": {"cell": {"a": 5.634, "c": 5.527}, "sites": [["La", "1a", 0, 0, 0], ["Pt", "6i", 0.5, 0, 0.248], ["B", "2d", "1/3", "2/3", 0.5]], "relaxed_in": "r²SCAN", "starting_structure": "a calculated one from the Alexandria database"}, "values": {"filled_shells": {"La 5d": {"electrons_per_atom": 2.0, "centre_eV": -3.57, "lower_mark_eV": -5.9, "upper_mark_eV": -1.3}, "La 4f": {"electrons_per_atom": 0.2, "centre_eV": -2.76, "lower_mark_eV": -4.8, "upper_mark_eV": -1.0}, "Pt 5d": {"electrons_per_atom": 8.9, "centre_eV": -3.75, "lower_mark_eV": -6.4, "upper_mark_eV": -1.7}, "B 2p": {"electrons_per_atom": 2.5, "centre_eV": -5.52, "lower_mark_eV": -7.7, "upper_mark_eV": -1.5}}, "states_at_the_fermi_level_per_eV_per_atom": 0.3, "mean_states_per_eV_per_atom_in_ranges_from_the_fermi_level": {"−1.5 to 0 eV": 0.35, "−0.3 to 0 eV": 0.29, "0 to 0.3 eV": 0.29, "0 to 1.5 eV": 0.24}, "shares_at_the_fermi_level_percent": {"Pt 5d": 52, "B 2p": 13, "La 5d": 11, "La 4f": 1, "the rest": 23}, "states_at_the_fermi_level_per_eV_per_atom_of_its_element": {"La 5d": 0.29, "La 4f": 0.03, "Pt 5d": 0.23, "B 2p": 0.18}}, "ground_state": {"method": "r²SCAN", "program": "our DFT code", "energy_above_hull_meV_per_atom": 0, "magnetic_order": "none"}, "notes_on_the_results": {"notes": ["Within 1.5 eV of the Fermi level the density of states, per eV and atom and averaged over about 0.1 eV, is highest (0.75) at the lower end of that range. Within 1.5 eV of the Fermi level it is lowest (0.16) at +0.60 eV."]}, "run_times": {"this_property": ["Our DFT code, r²SCAN single point with density of states (9 atoms, 7×7×7 k-mesh, 2,352-point k-mesh for the density of states): 14 s on 16 vCPUs (AMD EPYC)."]}}